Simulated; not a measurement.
{"formula": "Nb2Mn3Fe", "space_group": "P6_3/mmc", "property": "magnetic ground state among collinear orders", "method": {"name": "r²SCAN", "program": "dft", "known_error": "On metals of V to Ni other than oxides and halides in our tests, it told rightly whether a magnet has a net moment or is an antiferromagnet in 82 of 96, made strong magnets' net moments 14% too large on average, and gave moments to 13 of 22 that have no magnetic order. Its competing phases and elements may have used any of our builds. Put on one zero, their energies agreed within 0.13 meV per atom in nine of ten, but about one magnetic run in fifty ended in another state."}, "notes": ["The moments are spins alone, and a site's is that within a sphere whose radius is about 0.4 of its atom's shortest bond.", "r²SCAN puts the magnetic metals Cr, Fe and Co too low in energy beside many of their compounds, so one that has been made can seem unstable, most of all where that element is among its competing phases.", "Plain r²SCAN's moments in the antiferromagnetic metals that we tested were about right where the measured ones are large, but 1 to 2 μB too high where those are about 2 μB or less. Plain r²SCAN also gives moments, small or large, to many metals that have no magnetic order."], "caution": "Some of these results are doubtful; see the notes after them.", "structure": {"cell": {"a": 4.912, "c": 7.965}, "sites": [["Nb", "4f", "1/3", "2/3", 0.0657], ["Mn", "6h", 0.8304, 0.6608, 0.25], ["Fe", "2a", 0, 0, 0]], "relaxed_in": "r²SCAN", "starting_structure": "a calculated one from the Open Quantum Materials Database"}, "values": {"magnetic_order": "antiferromagnetic", "kind_of_order_is_decided_in_this_method": true, "net_moment_μB_per_formula_unit": 0.0, "site_moments_μB": {"Nb": [0.28, -0.28], "Mn": [2.44, -2.44, 2.41, -2.41], "Fe": [2.23, -2.23]}, "list_of_orders": [{"order": "the ground state's order (spins opposed in none of the Fe–Mn pairs at 2.43 Å and 1/3 of the Mn–Mn pairs at 2.47 Å)", "energy_meV_per_magnetic_atom": -55}, {"order": "spins opposed in 1/3 of the Fe–Mn pairs at 2.43 Å and 1/3 of the Mn–Mn pairs at 2.47 Å", "energy_meV_per_magnetic_atom": -15.8}, {"order": "spins opposed in half of the Fe–Mn pairs at 2.43 Å and 2/3 of the Mn–Mn pairs at 2.47 Å", "energy_meV_per_magnetic_atom": -2.6}, {"order": "parallel spins on Mn and Fe with Nb opposed", "energy_meV_per_magnetic_atom": 0}, {"order": "Fe opposed to Mn (spins opposed in all of the Fe–Mn pairs at 2.43 Å and none of the Mn–Mn pairs at 2.47 Å)", "energy_meV_per_magnetic_atom": 78}]}, "ground_state": {"method": "r²SCAN", "program": "dft", "energy_above_hull_meV_per_atom": 34}, "notes_on_the_results": {"notes": ["By their coarse meshes of k-points, the list's energies can be several meV off.", "Spins are opposed in 2/3 of the Mn–Mn pairs at 2.41 Å and in none of the Fe–Mn pairs at 2.46 Å.", "This is the lowest state found from 32 collinear starts. The list's distances and energies, per Mn or Fe atom, are from rougher runs with fewer k-points, on the structure relaxed from parallel spins. With the two compared states relaxed and with the full k-points, this state lies 79 meV per Mn or Fe atom below the state whose large Mn and Fe spins are parallel. The list leaves out further states, from −0.8 up.", "By our own fit to the orders' energies, the couplings compete. So a non-collinear order, which this search leaves out, is likely to be lower.", "In its magnetic order, a distortion strains the crystal by up to 1.3% and shifts atoms by up to 0.04 Å, which is averaged out in the structure that is given."]}}